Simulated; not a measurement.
{"formula": "CaMo(BO3)2", "space_group": "C2/c", "property": "orbital make-up of the electronic states", "method": {"name": "r²SCAN+U (U = 2.7 eV on Mo), with Löwdin's projections of the states", "program": "our DFT code", "known_error": "In our tests on eleven compounds of Cr to Ni, VASP's U, which acts on other orbitals than our DFT code's, gave the d states 1 to 9 points more of the valence edge, in one made the lowest empty state another band's, and moved the d states' centre up by up to 0.4 eV and the anion's p down by up to 0.6 in the five where those were compared, while another choice of orbitals often changes a share by 10 to 60% of itself."}, "notes": ["Our DFT code projects the states on free atoms' orbitals, made orthogonal by Löwdin's method, and our own script averages over energy, so counts and shares are approximate.", "A shell's centre is the mean energy of the middle 80% of its filled states, over all its element's atoms, and its marks are the means around their 10% and 90% points. Its count includes its share of the bonds, so a formally empty shell has one too.", "What a shell has below the lowest energy that is counted, as in the 2s bands of N, O and F, is left out, so its count can be short.", "Energies are from the valence-band top, and states are counted down to −12 eV. A shell may have gaps between its marks, so its centre is a mean and needn't be a level. Weight in a distant band can pull a mark far out, and the centre too.", "The U lowers the filled states of the shell that it acts on and raises the empty ones, so these figures depend on its size.", "The shares of the highest filled and the lowest empty state are means over any states that are degenerate with them. Those within 0.3 eV can differ, since a flatter band nearby can outweigh that state.", "The rest of the states lies in shells that aren't named, such as most elements' outer s, or in no orbital, as between the atoms. Most metals' empty p shells aren't projected on, so their neighbours' counts and shares take in part of that weight.", "The empty d shell of Ca is projected on for the shares, and not for the counts.", "The d shell of Ca is wide enough to take in part of the neighbours' states, so its weight in the filled states can be too high.", "The remaining notes are on the crystal's structure and ground state.", "The gap in r²SCAN+U may be too narrow, but a U on Mo or W can also open a gap in a crystal that is really a metal.", "r²SCAN+U can choose the wrong magnetic order, or give one to a crystal that really has none."], "caution": "The crystal's structure or ground state is in some doubt; see the notes after the results.", "structure": {"cell": {"a": 8.364, "b": 9.18, "c": 6.008, "beta": 105.94}, "sites": [["Ca", "4e", 0, 0.1088, 0.25], ["Mo", "4e", 0, 0.6891, 0.25], ["B", "8f", 0.2141, 0.4091, 0.2181], ["O", "8f", 0.1083, 0.3055, 0.0924], ["O", "8f", 0.1276, 0.1308, 0.658], ["O", "8f", 0.1796, 0.4458, 0.7137]], "relaxed_in": "r²SCAN+U (U = 2.7 eV on Mo)", "starting_structure": "a calculated one from the Alexandria database"}, "values": {"filled_shells": {"Mo 4d": {"electrons_per_atom": 3.7, "centre_eV": -3.54, "lower_mark_eV": -7.2, "upper_mark_eV": -0.1}, "B 2p": {"electrons_per_atom": 1.0, "centre_eV": -5.55, "lower_mark_eV": -6.8, "upper_mark_eV": -3.5}, "O 2p": {"electrons_per_atom": 5.0, "centre_eV": -3.92, "lower_mark_eV": -7.1, "upper_mark_eV": -1.7}}, "shares_within_0.3_eV_of_the_valence_band_top_percent": {"Mo 4d": 52, "O 2p": 42, "B 2p": 2, "Ca 3d": 1, "the rest": 4}, "shares_within_0.3_eV_of_the_conduction_band_bottom_percent": {"Mo 4d": 72, "O 2p": 21, "B 2p": 3, "Ca 3d": 1, "the rest": 3}, "shares_of_the_highest_filled_state_percent": {"Mo 4d": 48, "O 2p": 47, "B 2p": 1, "Ca 3d": 1, "the rest": 3}, "shares_of_the_lowest_empty_state_percent": {"Mo 4d": 74, "O 2p": 19, "B 2p": 3, "Ca 3d": 1, "the rest": 3}}, "ground_state": {"method": "r²SCAN+U", "program": "our DFT code", "energy_above_hull_meV_per_atom": 67, "magnetic_order": "antiferromagnetic"}, "notes_on_the_results": {"notes": ["The remaining notes are on the crystal's structure and ground state.", "The electrons with a U may settle in several states, and this is the lowest that a search found in this cell."]}, "run_times": {"this_property": ["Our DFT code, r²SCAN+U single point with density of states, 2 runs (20 atoms, 80 k-points, 810-point k-mesh for the density of states, spin-polarised): 2.0 to 2.2 min each on 16 vCPUs (AMD EPYC).", "Of these, the runs added for the analysis of the shells (methods run: r²SCAN+U) used 32 vCPU-minutes.", "Of these, the runs added for the analysis of the band edges (methods run: r²SCAN+U) used 35 vCPU-minutes.", "A calculation may also rest on runs that weren't added for it."]}}